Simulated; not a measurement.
{"formula": "YSi2", "space_group": "P6/mmm", "property": "dilute substitutional solute", "of": {"solute": "Sc"}, "method": {"name": "r²SCAN supercell, relaxed in a fixed cell and corrected for its strain", "program": "dft", "known_error": "In pure non-magnetic metals, plain r²SCAN missed 22 measured heats of solution by 0.13 eV on average and up to 0.5, 32 changes of volume by 0.6 Å³ and up to 3.8, with transition metals' the worst, and 18 bindings with a vacancy by 0.07 eV and up to 0.2, and all three heats at saturation were 0.3 to 0.7 eV too high; no compound was checked."}, "notes": ["One atom of Sc took the place of one of Y or Si in a supercell of 48 atoms that repeats every 10.7 Å, and the atoms were relaxed in the fixed cell. Each of two unlike sites was calculated.", "No site between the atoms was calculated. Each relaxation kept its starting symmetry, so a lower form with less would have been missed. Zero-point motion and the entropy of vibrations are left out.", "The remaining notes are on the crystal's structure and ground state.", "A real form can lie above another if it is made at high pressure or temperature. DFT can also misrank two forms, as r²SCAN puts rutile above anatase, and hcp Co above bcc."], "values": {"replaces": "Y", "heat_of_solution_from_its_element_eV": -1.24, "chemical_potential_of_the_replaced_atom_for_that_heat_from_its_element_eV": -1.93, "heat_of_solution_at_saturation_eV": 0.5, "change_of_volume_Å3_per_solute_atom": -5.8, "strongest_binding_with_a_neighbouring_vacancy_that_is_not_rare_at_that_chemical_potential_eV": 0.09, "that_vacancy_is_of": "Si"}, "structure": {"cell": {"a": 4.066, "c": 4.002}, "sites": [["Y", "1a", 0, 0, 0], ["Si", "2d", "1/3", "2/3", 0.5]], "relaxed_in": "r²SCAN", "starting_structure": "a calculated one from the Materials Project"}, "ground_state": {"method": "r²SCAN", "program": "dft", "energy_above_hull_meV_per_atom": 96, "magnetic_order": "none"}, "notes_on_the_results": {"notes": ["Its heat of solution on Y is −1.24 eV, counted from hcp Sc (space group P6_3/mmc, ferromagnetic in r²SCAN, unlike the real metal; the moments lower it by about 40 meV per atom), so dissolving it gives off heat. That is for the growth of the host that favours the solute most, with a chemical potential, counted from the element at 0 K, of −1.93 eV for Y, in equilibrium with elemental Si. It would be 0.31 eV on Si, in the growth that favours each. At saturation the heat on Y is 0.50 eV, with chemical potentials, counted from the elements at 0 K, of −1.74 eV for Sc and −1.93 eV for Y, in equilibrium with elemental Si and solid ScSi from the Materials Project. The higher that is, the less dissolves. The host lies 96 meV per atom above its competing phases, which set the chemical potentials. Its own atoms' are on average that much higher, and one element's may be several times that, which would shift the heats.", "Relaxing moves the nearest atoms: 12 Si by 0.04 Å inwards on average. By the cell's stress and the host's bulk modulus, each atom of Sc would shrink the crystal by 5.8 Å³, or 30% of a mean atom's volume. The Sc has next to no moment.", "Its binding energy with a vacancy of Si at 3.08 Å is 0.09 eV, so they attract. There the Sc, which is on Y, moves 0.10 Å away from the empty site. With other neighbours it is 0.05 eV for Y at 4.07 Å and −0.01 eV for Y at 4.00 Å. Each is counted from the solute and the vacancy in cells of their own, with every cell corrected for its strain. A lone vacancy takes −0.75 eV on Si and 1.31 eV on Y, in the growth for which the heat of solution is given. A kind that takes over 0.3 eV more than the cheapest is rare, and its binding doesn't count.", "The remaining notes are on the crystal's structure and ground state.", "Another structure of this formula, one from the Materials Project in space group I4_1/amd, lies 17 meV per atom below the crystal."]}, "run_times": {"this_property": ["Choice of a supercell: 3 s on 16 vCPUs (AMD EPYC).", "r²SCAN single point, 3 runs (3 atoms, 3,072 k-points): 8 to 15 s each on 4 vCPUs (AMD EPYC), summing to 38 s.", "r²SCAN single point, 12 runs: from 23 s (48 atoms, 16 k-points, spin-polarised) to 3.5 min (47 atoms, 192 k-points) on 16 vCPUs (AMD EPYC), summing to 15 min.", "r²SCAN relaxation in a fixed cell, 14 runs (16 k-points): from 13 s (48 atoms, 4 steps) to 46 s (47 atoms, 6 steps) on 16 vCPUs, summing to 6.3 min.", "Together these used 5.8 vCPU-hours.", "Its runs, timed or not, include those on the perfect crystal, but not any shared ones behind its elements' energies and its competing phases."]}}